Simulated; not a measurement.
{"subject": "Segregation of Ti to the coincidence interface of Mo(110) with N-terminated TiN(111)", "series": ["Guests at the coincidence interface of Mo(110) with N-terminated TiN(111), in which the guest changes", "Ti at the interfaces of Mo (bcc), in which the other material or the faces that meet changes"], "method": "Plane-wave PAW r²SCAN, at a cutoff of 510 eV, with no spin–orbit coupling, zero-point energy or entropy. The periodic cell has 174 sites and one guest for every 0.98 nm² of the interface, 7.7 Å from its images. Its size is fixed, and its second interface, whose atoms are held, is 12.5 Å away across the Mo. The learned potential PET-MAD proposed forms at the interface from 42 starts. r²SCAN relaxed 8 of those forms, mostly the likeliest to be lowest. The perfect crystal, in a cell of 128 sites, was searched likewise. The starts had the guest both on sites and in holes, and an atom that it replaces goes to the perfect crystal. A guest beside a vacancy wasn't tried, and a large one may lie lower there. Nor was it tried on the sites of the TiN or inside that, where it may lie lower. Relaxations ran to 0.015 eV/Å, looser than the program's default, on 4 k-points with a Gaussian smearing of 0.25 eV. Each energy is a single point on 27 k-points, at a smearing of 0.15 eV, with a search for lower electronic states, extrapolated to no smearing. In those the program solves a few k-points and interpolates to the rest, which isn't its default, and the search's trials take a coarser mesh. The other cells' meshes are about as dense. The other methods are such single points on r²SCAN's lowest structures, scaled to their own volume of Mo: PBEsol (480 eV, lengths × 0.9932) and RPBE (480 eV, lengths × 1.008). Neighbours are an element's atoms up to 1.25 times as far as its nearest. A segregation energy is a form's energy less that of the guest's lowest form in the perfect crystal, so a negative one means that the interface binds it. Whether the guest would dissolve or precipitate isn't tested.", "known_errors": "In our tests on 6 cases at interfaces, twice the area moved the lowest segregation energy by 0.04 eV on average (8% of the mean size, and at most 0.11 eV), and the change in the work of separation by 0.07 eV on average (8% of the mean size, and at most 0.18 eV). Harder searches on other potentials found a form over 0.05 eV lower, in the bulk or at the interface, in none of 20 random cases, and on the faces in 4 of 20. None of those tests had a compound wire or SiO2. ", "lab_check": "Too few measurements could be compared to pass or fail our segregation energies at interfaces. Against the only one, a loosely measured enthalpy at Al's interface with Al₂O₃, r²SCAN bound the guest too weakly, by 57% of the measured size.", "clean_interface": {"method": "r²SCAN", "surface_cells_of_wire_and_partner": [14, 13], "angle_between_their_shortest_lattice_vectors_deg": 0.8, "wire_strain_percent": 0, "partner_principal_strains_percent": [0.2, -2.7], "wire_thickness_A": 12.5, "partner_thickness_A": 8.9, "wire_atoms_in_a_full_layer": 14, "wire_atoms_added_at_the_interface": -1, "wires_outer_layers": [{"atoms": 13, "spacing_from_the_partners_first_layer_A": 1.27}], "pairs_across_the_interface": {"Mo-N": {"shortest_A": 2.07, "within_2.7_A": {"pairs_per_nm2": 39.7, "mean_A": 2.13}}, "Mo-Ti": {"shortest_A": 2.92, "within_3.77_A": {"pairs_per_nm2": 39.7, "mean_A": 3.05}}}, "work_of_separation_J_m2": 5.24, "parted_face": "The faces keep the interface's own arrangement or number of atoms, so they aren't both perfect.", "work_of_adhesion_against_a_perfect_face_J_m2": 4.75, "work_of_parting_one_layer_within_the_wire_J_m2": 5.84, "found_by": "learned potentials' searches over translations and the number of the wire's atoms, with the lowest forms relaxed in r²SCAN. The orientation and termination were chosen, and the interface was kept sharp."}, "in_the_perfect_crystal": [{"form": "in place of Mo", "r²SCAN": {"site_without_the_guest": {"neighbours": "14 Mo at a mean 2.91 Å", "Voronoi_volume_A3": 15.6}, "guest_to_neighbours_A": {"Mo": [2.74, 2.74, 2.74, 2.74, 2.74, 2.74, 2.74, 2.74, 3.14, 3.14, 3.14, 3.14, 3.14, 3.14]}, "guest_Voronoi_volume_A3": 15.8, "largest_move_of_the_host_A": 0.01, "guest_Bader_charge_e": 1.21}}], "at_the_interface": [{"form": "in place of Mo, 0.7 Å from the plane", "such_places_per_nm2": 1.02, "r²SCAN": {"site_without_the_guest": {"neighbours": "3 N at a mean 2.13 Å and 9 Mo at a mean 2.94 Å", "Voronoi_volume_A3": 13.4}, "guest_to_neighbours_A": {"N": [2.03, 2.08, 2.09], "Mo": [2.71, 2.88, 2.96, 2.98, 3.0, 3.01, 3.03, 3.05, 3.05]}, "guest_Voronoi_volume_A3": 13.2, "largest_move_of_the_host_A": 0.06, "guest_Bader_charge_e": 1.53, "segregation_energy_eV": -1.33}}, {"form": "in place of Mo, 0.6 Å from the plane", "such_places_per_nm2": 1.02, "r²SCAN": {"site_without_the_guest": {"neighbours": "3 N at a mean 2.12 Å and 9 Mo at a mean 2.95 Å", "Voronoi_volume_A3": 13.5}, "guest_to_neighbours_A": {"N": [2.02, 2.06, 2.09], "Mo": [2.72, 2.85, 2.94, 2.97, 2.99, 3.01, 3.03, 3.07, 3.17]}, "guest_Voronoi_volume_A3": 13.3, "largest_move_of_the_host_A": 0.07, "guest_Bader_charge_e": 1.53, "segregation_energy_eV": -1.31}}, {"form": "in place of Mo, 0.7 Å from the plane", "such_places_per_nm2": 1.02, "r²SCAN": {"site_without_the_guest": {"neighbours": "3 N at a mean 2.14 Å and 9 Mo at a mean 2.93 Å", "Voronoi_volume_A3": 13.4}, "guest_to_neighbours_A": {"N": [2.04, 2.08, 2.08], "Mo": [2.71, 2.92, 2.94, 2.96, 2.96, 2.99, 3.01, 3.02, 3.12]}, "guest_Voronoi_volume_A3": 13.2, "largest_move_of_the_host_A": 0.06, "guest_Bader_charge_e": 1.53, "segregation_energy_eV": -1.31}}, {"form": "in place of Mo, 0.7 Å from the plane", "such_places_per_nm2": 1.02, "r²SCAN": {"site_without_the_guest": {"neighbours": "3 N at a mean 2.14 Å and 10 Mo at a mean 2.96 Å", "Voronoi_volume_A3": 13.3}, "guest_to_neighbours_A": {"N": [2.05, 2.07, 2.08], "Mo": [2.73, 2.89, 2.9, 2.94, 2.97, 2.98, 3.0, 3.02, 3.2, 3.33]}, "guest_Voronoi_volume_A3": 13.1, "largest_move_of_the_host_A": 0.05, "guest_Bader_charge_e": 1.53, "segregation_energy_eV": -1.26}}, {"form": "in place of Mo, 0.6 Å from the plane", "such_places_per_nm2": 1.02, "r²SCAN": {"site_without_the_guest": {"neighbours": "3 N at a mean 2.12 Å and 8 Mo at a mean 2.91 Å", "Voronoi_volume_A3": 13.6}, "guest_to_neighbours_A": {"N": [2.03, 2.04, 2.09], "Mo": [2.73, 2.84, 2.87, 2.94, 3.01, 3.02, 3.05, 3.06, 3.34]}, "guest_Voronoi_volume_A3": 13.4, "largest_move_of_the_host_A": 0.08, "guest_Bader_charge_e": 1.52, "segregation_energy_eV": -1.25}}, {"form": "in place of Mo, 0.7 Å from the plane", "such_places_per_nm2": 1.02, "r²SCAN": {"site_without_the_guest": {"neighbours": "3 N at a mean 2.13 Å and 10 Mo at a mean 2.96 Å", "Voronoi_volume_A3": 13.3}, "guest_to_neighbours_A": {"N": [2.06, 2.07, 2.07], "Mo": [2.77, 2.86, 2.88, 2.92, 2.96, 2.98, 3.03, 3.03, 3.25, 3.29]}, "guest_Voronoi_volume_A3": 13.1, "largest_move_of_the_host_A": 0.05, "guest_Bader_charge_e": 1.52, "segregation_energy_eV": -1.2}}, {"form": "in place of Mo, 0.6 Å from the plane (the tightest site)", "such_places_per_nm2": 1.02, "r²SCAN": {"site_without_the_guest": {"neighbours": "3 N at a mean 2.13 Å and 10 Mo at a mean 2.96 Å", "Voronoi_volume_A3": 13.3}, "guest_to_neighbours_A": {"N": [2.05, 2.06, 2.07], "Mo": [2.82, 2.84, 2.88, 2.92, 2.94, 3.0, 3.02, 3.03, 3.19, 3.38]}, "guest_Voronoi_volume_A3": 13.1, "largest_move_of_the_host_A": 0.05, "guest_Bader_charge_e": 1.53, "segregation_energy_eV": -1.14}}, {"form": "in place of Mo, 3.0 Å from the plane (the roomiest site)", "such_places_per_nm2": 1.02, "r²SCAN": {"site_without_the_guest": {"neighbours": "12 Mo at a mean 2.89 Å and 3 N at a mean 4.04 Å", "Voronoi_volume_A3": 16.3}, "guest_to_neighbours_A": {"Mo": [2.71, 2.71, 2.74, 2.75, 2.76, 2.76, 2.77, 2.91, 3.12, 3.15, 3.19, 3.23, 3.38], "N": [3.7, 4.2, 4.21]}, "guest_Voronoi_volume_A3": 16.6, "largest_move_of_the_host_A": 0.05, "guest_Bader_charge_e": 1.2, "segregation_energy_eV": 0.11}}], "lowest_form": {"segregation_energy_eV": {"r²SCAN": -1.33, "PBEsol": -1.14, "RPBE": -1.17}, "agreement": "The methods agree on the sign. In r²SCAN, PBEsol and RPBE the interface binds the guest. They span 0.19 eV, or 14% of the largest."}, "cohesion": {"method": "The cell is parted between its two materials by 13 Å of vacuum, with a dipole correction, and relaxed. The change in the work of separation is the guest's energy on the faces less that in its lowest form at the interface (Rice and Wang's measure), so a positive one strengthens it and a negative one embrittles it. This is ideal brittle parting, with no plasticity, and it matters only as far as the guest gathers there. r²SCAN relaxed 11 of the potential's forms on the faces. Some places that would also draw an added Mo atom out of the perfect crystal aren't counted for an added guest. The two materials stay joined at the cell's second interface.", "lab_check": "This sort missed its lab check, of the sign of a guest's effect on adhesion. With the guest in the lowest form that counted on either face, r²SCAN (in some cases r²SCAN+rVV10) had the right sign in 12 of 13 cases where it lowers a measured adhesion, and in 6 of 11 where it raises one (3 of 11 before we found values on oxides' faces unsound, and stopped counting them). With the guest kept on the wire's face those were 9 of 13 and 9 of 11. Most of the measurements are loose, and a bare face can be far more reactive than a real one.", "doubts": ["Some of these results are doubtful; see the notes after them."], "with_the_guest_on_the_face_of_the_wire": {"form": "in place of Mo, in the outermost plane of the face of Mo", "r²SCAN": {"site_without_the_guest": {"neighbours": "9 Mo at a mean 2.87 Å"}, "guest_to_neighbours_A": {"Mo": [2.68, 2.75, 2.8, 2.81, 2.83, 3.07, 3.08, 3.1, 3.16]}, "largest_move_of_the_host_A": 0.12, "guest_Bader_charge_e": 1.06, "change_in_work_function_eV": -0.02, "segregation_energy_eV": -0.21}, "change_in_work_of_separation_eV_per_guest": {"r²SCAN": 1.12, "PBEsol": 0.94, "RPBE": 0.98}}, "with_the_guest_on_the_face_of_the_other_material": {"form": "added, 1.0 Å beyond the outermost plane of the face of TiN", "r²SCAN": {"guest_to_neighbours_A": {"N": [1.83, 1.84, 1.84]}, "largest_move_of_the_host_A": 0.3, "guest_Bader_charge_e": 1.89, "change_in_work_function_eV": -2.4}}, "notes_on_the_results": {"doubts": ["So its faces are metastable, and the value of a guest that disturbs them is unsure by up to about 1.4 eV."]}}, "structure": {"about": "The lowest form at the interface, relaxed in r²SCAN, in Å, from the guest outwards. The interface is normal to z.", "cell": [[7.276, 2.573, 0.0], [-1.819, 12.863, 0.0], [-0.276, -3.55, 21.373]], "atoms": "Ti 0.00 0.00 0.00; N 1.41 -0.85 1.18; N -1.47 -0.86 1.18; N -0.16 1.71 1.18; Mo -0.44 -1.26 -2.35; Mo 1.35 2.54 -0.05; Ti 1.32 0.86 2.43; Mo -2.96 -0.04 -0.04; Ti -0.07 -1.74 2.42; Mo 2.98 -0.02 -0.08; Mo -1.43 -2.63 -0.07; Mo 1.46 -2.63 -0.06; Mo -1.29 1.35 -2.38; Ti -1.63 0.86 2.41; Mo -1.71 2.52 -0.03; Mo 1.38 1.33 -2.38; N 2.81 1.73 1.19; Mo 2.31 -1.24 -2.33; N -0.13 -0.02 3.62; N -0.01 -3.49 1.23; N -3.17 1.74 1.22; Ti 2.83 -1.73 2.43; Mo -3.17 -1.25 -2.36; Ti -0.27 3.40 2.44; Ti -2.99 -1.71 2.40; Mo 0.56 -3.80 -2.32; N 2.81 -0.03 3.63; Mo 0.53 0.07 -4.59; N 1.24 2.56 3.64; N 1.14 4.31 1.24; Mo 0.60 3.99 -2.37; N 2.89 -3.50 1.24; N -2.92 -3.48 1.23; N 1.40 -2.60 3.67; N -1.54 -2.60 3.65; N -3.08 -0.02 3.62; N -1.70 2.56 3.65; N -1.81 4.28 1.25; Mo -2.21 -3.81 -2.33; Ti 2.68 3.45 2.46; Mo -2.20 0.08 -4.59; Mo -0.37 5.08 -0.03; Mo -2.11 3.99 -2.38; Ti 1.34 -0.90 4.90; Ti -0.20 1.70 4.88; Ti 1.44 -4.33 2.51; Ti -1.59 -0.89 4.88; Ti -1.49 -4.33 2.50; Mo -0.05 -5.22 -0.06; Ti -3.22 3.43 2.50; Mo -0.36 2.67 -4.61; Mo -1.28 -2.50 -4.56; Mo 1.45 -2.50 -4.58; Mo 3.32 -3.78 -2.34; Mo 3.26 0.07 -4.58; Mo 3.30 3.97 -2.37; Mo 2.58 5.07 -0.04; Mo 2.36 2.66 -4.59; Ti 2.75 1.69 4.87; Mo 2.86 -5.23 -0.05; Mo -2.93 -5.21 -0.06; Ti -0.06 -3.47 4.95; Ti -3.15 1.68 4.88; Mo -3.31 5.07 -0.04; Mo -3.08 2.67 -4.61; N 1.29 0.84 6.07; N -0.32 5.13 3.70; N 1.42 -6.04 1.26; N -0.12 -1.73 6.12; N -1.65 0.84 6.08; N -1.48 -6.06 1.25; N -0.03 -5.18 3.72; Ti 1.12 5.99 2.51; Ti 1.18 4.25 4.90; Mo 4.19 -2.49 -4.58; Ti 2.88 -3.46 4.97; Ti -3.00 -3.47 4.92; Ti -1.77 4.25 4.93; N 2.62 5.13 3.69; Mo -0.35 -5.07 -4.59; Mo -1.21 -6.33 -2.36; Mo -0.37 -1.20 -6.77; Mo -0.29 6.55 -2.37; N 2.82 -1.73 6.15; N 2.90 -5.17 3.72; N -2.95 -5.18 3.69; N -3.05 -1.73 6.08; N -0.27 3.40 6.14; Mo -1.30 1.38 -6.81; Mo -1.26 5.24 -4.60; Mo 1.44 1.38 -6.80; Mo 1.47 5.24 -4.60; Mo 2.38 -5.06 -4.60; Mo 2.37 -1.21 -6.76; Ti -0.17 0.02 7.29; Ti 0.01 -6.89 2.52; N 2.53 6.83 1.25; Mo 2.45 6.56 -2.38; N 2.68 3.40 6.11; Mo -3.10 -1.20 -6.79; N -1.51 -4.32 6.20; N 1.41 -4.32 6.24; N -3.21 3.40 6.18; Ti 2.76 0.03 7.28; Mo 0.56 -3.78 -6.79; Ti 1.25 2.53 7.34; Ti 1.34 -2.56 7.34; Ti -2.92 -6.89 2.52; Ti -1.59 -2.54 7.31; Mo 0.54 3.95 -6.83; Ti -3.09 -0.01 7.31; Ti -1.71 2.52 7.35; Ti 1.45 -6.02 5.00; Ti -1.47 -6.04 5.01; Mo -3.98 5.23 -4.60; Mo -2.17 -3.78 -6.78; Mo -2.18 3.95 -6.85; Mo 3.30 -3.78 -6.80; Mo 3.26 3.96 -6.82; N -0.24 1.64 8.48; N 1.13 5.97 6.21; N -1.44 -7.73 3.72; N -1.59 -0.80 8.54; N 1.36 -0.73 8.64; Ti 2.57 6.82 4.97; Mo 0.56 0.11 -8.95; Ti -0.31 5.10 7.41; N 2.72 1.70 8.48; Ti -0.06 -5.17 7.51; N -3.17 1.58 8.52; Mo -2.19 0.09 -9.02; N -0.18 -3.27 8.69; N 0.01 -6.89 6.25; Ti 2.63 5.08 7.38; Mo -1.27 -2.50 -8.97; Mo 1.47 -2.50 -8.99; Mo -0.35 2.64 -9.06; Mo -0.34 6.52 -6.84; Ti -2.99 -5.14 7.40; Ti 2.90 -5.16 7.45; Mo 3.28 0.09 -8.98; N 1.12 4.09 8.63; N 2.69 -3.27 8.73; N -1.77 4.12 8.62; Mo 2.37 2.64 -9.05; N -3.04 -3.30 8.64; N -2.92 -6.89 6.24; Mo 2.38 6.52 -6.85; Mo -3.06 6.52 -6.82; Mo -3.06 2.64 -9.09; Mo 0.20 0.33 10.09; Mo 4.19 -2.50 -9.00; Mo 1.22 -2.27 10.06; Mo -0.34 -5.04 -9.08; Mo -1.60 -2.28 10.03; Mo 2.91 0.25 10.02; Mo -2.47 0.35 10.14; Mo -0.49 3.08 9.97; Mo -1.28 5.26 -9.13; Mo 1.47 5.24 -9.13; Mo 2.13 2.92 10.13; N -1.60 -5.94 8.84; N 1.59 -6.16 8.70; Ti -1.44 -7.72 7.47; Mo -3.21 3.05 9.95; Mo -4.00 5.26 -9.09; Mo -0.55 -4.65 10.28; Mo 2.08 -4.76 10.19; Mo -3.23 -4.86 10.10; Mo 0.55 7.84 -9.08; Mo 0.17 -7.16 9.97; N -2.81 -8.78 8.67; Mo 3.06 -7.23 9.99; Mo -2.54 -7.41 10.20"}, "run_times": ["relaxations with the learned potential PET-MAD, which propose the guest's sites, 3 runs (128 to 174 atoms): 99 to 358 s each on 16 vCPUs (AMD EPYC, Intel Xeon).", "r²SCAN relaxation, 14 runs (128 to 174 atoms): 151 to 1,576 s each on 8 vCPUs (AMD EPYC, Intel Xeon).", "r²SCAN single point, with a search for lower electronic states, in the DFT code, 2 runs (128 to 174 atoms): 35 to 81 s each on one H200.", "r²SCAN single point, with a search for lower electronic states, in the DFT code, 10 runs (128 to 174 atoms): 604 to 3,816 s each on 16 vCPUs (AMD EPYC, Intel Xeon).", "PBEsol stresses of the perfect crystal, for its lattice, in the DFT code (1 atoms): 5 s on 16 vCPUs (AMD EPYC).", "PBEsol single point, with a search for lower electronic states, in the DFT code, 3 runs (128 to 174 atoms): 30 to 34 s each on one H200.", "PBEsol single point, with a search for lower electronic states, in the DFT code (128 atoms): 269 s on 16 vCPUs (AMD EPYC).", "RPBE stresses of the perfect crystal, for its lattice, in the DFT code (1 atoms): 4 s on 16 vCPUs (AMD EPYC).", "RPBE single point, with a search for lower electronic states, in the DFT code, 3 runs (128 to 174 atoms): 30 to 40 s each on one H200.", "RPBE single point, with a search for lower electronic states, in the DFT code (128 atoms): 164 s on 16 vCPUs (AMD EPYC).", "PBEsol single point, with a search for lower electronic states, in the DFT code, 5 runs (174 to 175 atoms): 33 to 50 s each on one H100.", "RPBE single point, with a search for lower electronic states, in the DFT code, 5 runs (174 to 175 atoms): 36 to 58 s each on one H100.", "r²SCAN relaxation (174 atoms): 18 s on one H200.", "r²SCAN relaxation, 15 runs (174 to 175 atoms): 17 to 42 s each on one H100.", "r²SCAN single point, with a search for lower electronic states, in the DFT code, 4 runs (174 to 175 atoms): 94 to 124 s each on one H100."]}